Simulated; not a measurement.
{"formula": "Ag2TeS3", "space_group": "Cc", "property": "surface energy and band edges", "of": {"face": "(0 1 0)", "termination": "S, with Ag at 1.04 Å beneath it as cut"}, "method": {"name": "r²SCAN on a slab, with HSE06 for the band edges that are marked so", "program": "dft", "known_error": "In our tests on ten faces, ionisation energies were on average 0.4 eV off in HSE06 and 0.8 in r²SCAN, and up to 1.1 and 1.7 too low (MgO), and seven faces' affinities 0.3 and 0.4 eV off on average, and up to 0.9 and 1.2; the surface energy is untested."}, "notes": ["The cut isn't flat, but goes round some atoms.", "The cut breaks 12.2 Ag–S (2.61 to 2.80 Å) bonds per nm², for the two new faces together.", "The slab is bare and stoichiometric. A learned potential (PET-OMat) chose its cut and starting positions, from which r²SCAN relaxed it, with its middle held. A reconstruction may have been missed.", "The values leave out spin–orbit coupling.", "The remaining notes are on the crystal's structure and ground state.", "r²SCAN puts Cu's and Ag's filled d levels too high, so such a compound's gap is typically 0.6 to 1.1 eV too narrow, and can close."], "caution": "Some of these results are doubtful; see the notes after them.", "structure": {"cell": {"a": 6.832, "b": 11.562, "c": 7.987, "beta": 115.79}, "sites": [["Ag", "4a", 0, 0.0499, 0], ["Ag", "4a", 0.004, 0.2808, 0.455], ["Te", "4a", 0.0149, 0.3954, 0.9857], ["S", "4a", 0.2308, 0.2287, 0.1007], ["S", "4a", 0.2598, 0.4601, 0.6801], ["S", "4a", 0.281, 0.128, 0.6375]], "relaxed_in": "r²SCAN", "starting_structure": "a measured one from the Crystallography Open Database", "slab": {"atoms": 36, "thickness_A": 17.3, "surface_cell": {"a": 6.83, "b": 7.94, "gamma": 65.0}}}, "values": {"surface_energy_J_per_m2": 0.28, "ionisation_energy_eV": 6.07, "electron_affinity_eV": 4.49, "ionisation_energy_hse06_eV": 6.53, "electron_affinity_hse06_eV": 4.26, "gap_at_face_eV": 1.58, "tensile_surface_stress_averaged_over_directions_N_per_m": -0.2, "outer_atoms_move_out_from_slab_middle_A": {"S": 0.01}}, "ground_state": {"method": "r²SCAN", "program": "dft", "energy_above_hull_meV_per_atom": 0, "magnetic_order": "none"}, "notes_on_the_results": {"notes": ["Relaxing moves Ag atoms by up to 1.0 Å, so the values are of a face that has rearranged, and may no longer end as it was cut.", "Another cut of this face gives 0.32 J/m²."]}, "run_times": {"this_property": ["The learned potential PET-OMat, first guess at the structure, which DFT may not use (12 atoms): 14 s on 4 vCPUs (AMD EPYC).", "The learned potential PET-OMat, screening and relaxations of candidate slabs, 5 runs (at most 128 atoms): from 69 s (1 face) to 4.9 min (14 faces) on 16 vCPUs (AMD EPYC), summing to 13 min.", "r²SCAN relaxation in a fixed cell, 4 runs (9 k-points, cell with vacuum): from 24 s (24 atoms, 7 steps) to 33 s (36 atoms, 7 steps) on 16 vCPUs (AMD EPYC), summing to 2.0 min.", "r²SCAN single point, 9 runs: from 16 s (12 atoms, 54 k-points) to 36 s (24 atoms, 9 k-points, cell with vacuum) on 4 vCPUs (AMD EPYC), summing to 3.6 min.", "r²SCAN single point, 19 runs: from 12 s (24 atoms, 24 k-points) to 8.3 min (120 atoms, 24 k-points, cell with vacuum) on 16 vCPUs (AMD EPYC), summing to 35 min.", "r²SCAN single point with band energies, 2 runs (36 atoms, 9 k-points, bands at 20 k-points, cell with vacuum): 40 to 42 s each on 16 vCPUs (AMD EPYC).", "r²SCAN single point with band energies, 2 runs (12 atoms, bands at 1 k-point): 11 s (3×3×3 k-mesh) and 14 s (36 k-points) on 4 vCPUs (AMD EPYC).", "HSE06 single point with band energies (12 atoms, 36 k-points, bands at 3 k-points): 38 s on 16 vCPUs (AMD EPYC).", "HSE06 single point, 2 runs (24 atoms, 4 k-points, cell with vacuum): 29 to 32 s each on 16 vCPUs (AMD EPYC).", "Together these used 14 vCPU-hours.", "These runs were for 10 cuts of its faces together."]}}